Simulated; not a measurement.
{"formula": "Sc2PS", "space_group": "R-3m", "property": "optical response and colour of a metal", "method": {"name": "r²SCAN", "program": "dft", "known_error": "In our tests on 21 metals, its reflectance near 633 nm missed the measured one by 4 percentage points in the median, but by 19 to 28 in copper, TiN and AuAl₂, and in an earlier test by 38 in VN."}, "notes": ["The spectrum is that of independent particles, without local fields or spin–orbit coupling. The free electrons' damping isn't calculated, but taken as 0.1 eV. The transitions between bands are smeared by 0.1 eV, and their lifetimes, which would smooth peaks and dips, are left out.", "A reflectance is a flat surface's at normal incidence, and the colour is that of its mirror reflection in daylight. They and ε are means over polarisations. The film is free-standing and has that mean ε, and the sunlight is AM1.5G. The sphere is far smaller than the wavelength, and a value for a range is a mean over photon energy. The dip is the lowest clear local minimum from 390 to 750 nm, and its place is only rough.", "The lowest plasmon is taken as the first energy at which ε₁ rises through zero with an ε₂ under 2, or under 5 if that zero is sharp. The strongest peak of energy loss can lie far higher."], "values": {"unscreened_plasma_energy_of_free_electrons_eV": 5.06, "least_unscreened_plasma_energy_over_polarisations_eV": 4.65, "polarisation_of_plasmon_and_onset": "across c", "lowest_plasmon_eV": 1.58, "interband_onset_eV": null, "width_of_clear_window_above_plasmon_eV": 0.0, "reflectance_percent": {"450 nm": 31, "550 nm": 25, "633 nm": 20, "650 nm": 19}, "permittivity_at_633_nm": {"ε1": 4.6, "ε2": 3.7}, "dip_in_reflectance": {"wavelength_nm": 750, "reflectance_percent": 13}, "interband_ε2": {"0.5 eV": 0.38, "0.75 eV": 6.9, "1 eV": 2.9, "1.25 eV": 1.7, "1.5 eV": 1.3, "2 eV": 3.6, "3 eV": 7.9, "5 eV": 7.0}, "colour_CIELAB": {"L*": 57, "a*": -2, "b*": -9, "C*": 9}, "sunlight_absorbed_by_an_opaque_piece_percent": 54, "daylight_through_a_10_nm_film_percent": 59, "width_of_hyperbolic_range_eV": 0.0, "absorption_of_a_small_sphere_in_water_um2_per_um3": {"400 to 700 nm": 13, "700 to 1350 nm": 21}, "mean_interband_ε2_from_800_to_2500_nm": 2.8}, "structure": {"cell": {"a": 3.72, "c": 18.327}, "sites": [["Sc", "6c", 0, 0, 0.2533], ["P", "3a", 0, 0, 0], ["S", "3b", 0, 0, 0.5]], "relaxed_in": "r²SCAN", "starting_structure": "a calculated one from the Alexandria database"}, "ground_state": {"method": "r²SCAN", "program": "dft", "energy_above_hull_meV_per_atom": 0, "magnetic_order": "none"}, "notes_on_the_results": {"notes": ["The free electrons' plasma energy is 5.06 eV (5.2 across c and 4.7 along c). The plasmon is given for light polarised across c, where the crystal conducts best. With the transitions between bands, the lowest plasmon lies at 1.58 eV, where that polarisation's ε₁ rises through zero and ε₂, with the free electrons' part, is 1.7.", "Up to 8 eV, the mean ε₂ of the transitions between bands has local peaks of 6.9 at 0.8 eV, 8.0 at 4.3 eV and 8.4 at 5.5 eV. For light polarised across c, the ε₂ of the transitions between bands is already over 1 at 0.3 eV, the lowest energy that is looked at, so no onset is given. But it falls under 1 higher up. Counting only energies below 5 eV, it stays there longest from 1.03 eV, and that stretch ends at 1.57 eV. It is over 1 at the plasmon, so no clear window, in which it would stay under 1, opens there.", "At 633 nm, depending on the polarisation, it reflects 19% across c and 22% along c, a contrast of 2 points by the unrounded values.", "Between 0.5 and 5 eV, a small sphere of it in water absorbs with its most prominent peak at 1.42 eV, where its cross-section for each volume is 75 μm² per μm³ and ε is −3.5 + 1.7i for the polarisation that absorbs most. The sphere's plasmon needs ε₁ near −3.5 and a small ε₂.", "From 6.02 eV to 7.03 eV, ε₁ is negative for one polarisation and positive for another, and that is the widest of several such stretches. But to count as hyperbolic it has to be larger in size than ε₂ in both, and no such range is 0.05 eV wide. Within that stretch it comes nearest at 6.20 eV, where ε is −1.1 + 7.4i across c and 1.0 + 6.5i along c."]}, "run_times": {"this_property": ["r²SCAN single point with independent-particle optics (4 atoms, 864 k-points, 33 empty bands, k·p interpolation between the k-points): 18 min on 4 vCPUs (AMD EPYC)."]}}